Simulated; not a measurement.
{"formula": "Sr8AsP3Cl4", "space_group": "R-3m", "property": "spin–orbit splittings at the band edges", "method": {"name": "r²SCAN with spin–orbit coupling", "program": "dft", "known_error": "In our tests on 11 semiconductors with no atom heavier than tellurium, r²SCAN's split-off energies were typically 5% under the measured ones (in Carrier and Wei, arXiv:cond-mat/0403409), while its gaps are usually too narrow, and its spin splittings have had only one test against measurement (Sakano et al., arXiv:1205.3005)."}, "notes": ["The bands, and so the gap, were made self-consistent with spin–orbit coupling, with no atom moved.", "The crystal has an inversion, which with time reversal keeps every level twofold, so no band's spins are split.", "The remaining notes are on the crystal's structure and ground state.", "The gap in r²SCAN+rVV10 is typically 20 to 30% too narrow, by our tests."], "values": {"r²SCAN_gap_without_the_coupling_eV": 1.67, "r²SCAN_gap_with_the_coupling_eV": 1.63, "valence_top_at": "Γ", "conduction_bottom_at": "Γ", "valence_spin_splitting_meV": 0, "valence_spin_splitting_coefficient_α_eV_Å": 0, "conduction_spin_splitting_meV": 0, "conduction_spin_splitting_coefficient_α_eV_Å": 0}, "structure": {"cell": {"a": 8.86, "c": 21.034}, "sites": [["Sr", "6c", 0, 0, 0.2595], ["Sr", "18h", 0.165, 0.835, 0.5925], ["As", "3a", 0, 0, 0], ["P", "9e", 0.5, 0, 0], ["Cl", "3b", 0, 0, 0.5], ["Cl", "9d", 0.5, 0, 0.5]], "relaxed_in": "r²SCAN+rVV10", "starting_structure": "a calculated one from the Alexandria database"}, "ground_state": {"method": "r²SCAN+rVV10", "program": "dft", "energy_above_hull_meV_per_atom": 16, "magnetic_order": "none"}, "notes_on_the_results": {"notes": ["Without the coupling, the conduction edge at Γ has three levels within 1.0 meV. With it, the second pair of levels there lies under 1 meV higher than the first, and the third under 1 meV higher. The closest fit to one threefold level has a split-off energy of under 1 meV. That doesn't count as a value, since unrelated levels can fit so small an energy by chance.", "Without the coupling, the valence edge isn't a threefold level that lies clear of the other bands, so it gets no split-off energy."]}, "run_times": {"this_property": ["r²SCAN single point, 2 runs (16 atoms): 13 s (3×3×3 k-mesh) and 27 s (108 k-points) on 4 vCPUs (Intel Xeon).", "r²SCAN single point with band energies (16 atoms, 3×3×3 k-mesh, bands at 35 k-points): 6 s on 16 vCPUs (AMD EPYC).", "r²SCAN single point with band energies (16 atoms, 3×3×3 k-mesh, bands at 3 k-points): 12 s on 4 vCPUs (Intel Xeon).", "r²SCAN+SOC single point with band energies (16 atoms, 3×3×3 k-mesh, with a search for the band edges over many further k-points): 16 s on 16 vCPUs (Intel Xeon).", "Together these used 9.3 vCPU-minutes."]}}